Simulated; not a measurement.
{"formula": "Pb2V5O12", "space_group": "P2/c", "property": "electric field gradients and quadrupole couplings", "method": {"name": "r²SCAN+U (U = 1 eV on V)", "program": "dft", "known_error": "In our tests on 74 crystals, none a known magnet or with a U, 83 quadrupole couplings lay typically 10% from the measured ones, but small ones can be far off, and in four salts with nearly degenerate d orbitals Fe's Mössbauer splittings were mostly 1.6 to 3 times too large."}, "notes": ["The gradients are for atoms at rest. Vzz is the tensor's principal value of largest size. A coupling is the size of eQVzz/h, for the isotope's tabulated quadrupole moment Q (Stone, IAEA, INDC(NDS)-0833, 2021). A site's number counts its element's sites in the structure's order.", "Spin–orbit coupling is left out, which can move the gradients at and beside Pb. In our tests it moved some heavy elements' by next to nothing, and Bi's in Bi₂Se₃ by over half.", "We haven't compared a gradient at Pb with measurement, so the known error doesn't cover it.", "The gradients are those of the magnetic state, whose order, uneven filling of the orbitals or slight distortion can give a site a gradient or an asymmetry that the structure's symmetry forbids. Where it makes a site's atoms differ, the largest is given. An NQR line leaves out the hyperfine field of that order, which would split it.", "The remaining notes are on the crystal's structure and ground state.", "r²SCAN+U can choose the wrong magnetic order, or give one to a crystal that really has none.", "A U can give moments to a compound with one d electron that really has none, as it does the metal SrVO₃, and VO₂, whose ions really pair."], "caution": "Some of these results are doubtful; see the notes after them.", "structure": {"cell": {"a": 8.35, "b": 5.155, "c": 11.879, "beta": 98.62}, "sites": [["Pb", "4g", 0.2801, 0.349, 0.1782], ["V", "2e", 0, 0.8859, 0.25], ["V", "4g", 0.1514, 0.1243, 0.4738], ["V", "4g", 0.4359, 0.1116, 0.8834], ["O", "2e", 0, 0.5723, 0.25], ["O", "2f", 0.5, 0.0515, 0.25], ["O", "4g", 0.0623, 0.0179, 0.1062], ["O", "4g", 0.1691, 0.4352, 0.4866], ["O", "4g", 0.2125, 0.0088, 0.3294], ["O", "4g", 0.3636, 0.0317, 0.0304], ["O", "4g", 0.4538, 0.424, 0.8664]], "relaxed_in": "r²SCAN+U (U = 1 eV on V)", "starting_structure": "a measured one from the Crystallography Open Database"}, "values": {"sites": {"Pb": {"Vzz_1e21_V_per_m2": -13.4, "asymmetry": 0.49}, "V1": {"Vzz_1e21_V_per_m2": 7.43, "asymmetry": 0.17, "Vzz_axis": "along b (towards a neighbouring O)", "isotope": "51V", "quadrupole_coupling_size_MHz": 9.34, "highest_NQR_line_MHz": 2.0}, "V2": {"Vzz_1e21_V_per_m2": 7.13, "asymmetry": 0.07, "Vzz_axis": "along b (towards a neighbouring O)", "isotope": "51V", "quadrupole_coupling_size_MHz": 8.96, "highest_NQR_line_MHz": 1.92}, "V3": {"Vzz_1e21_V_per_m2": 8.26, "asymmetry": 0.34, "Vzz_axis": "towards a neighbouring O", "isotope": "51V", "quadrupole_coupling_size_MHz": 10.4, "highest_NQR_line_MHz": 2.2}, "O1": {"Vzz_1e21_V_per_m2": 1.61, "asymmetry": 0.35, "isotope": "17O", "quadrupole_coupling_size_MHz": 0.999, "highest_NQR_line_MHz": 0.293}, "O2": {"Vzz_1e21_V_per_m2": -3.56, "asymmetry": 0.53, "isotope": "17O", "quadrupole_coupling_size_MHz": 2.21, "highest_NQR_line_MHz": 0.631}, "O3": {"Vzz_1e21_V_per_m2": 1.86, "asymmetry": 0.58, "isotope": "17O", "quadrupole_coupling_size_MHz": 1.15, "highest_NQR_line_MHz": 0.327}, "O4": {"Vzz_1e21_V_per_m2": 1.47, "asymmetry": 0.05, "isotope": "17O", "quadrupole_coupling_size_MHz": 0.911, "highest_NQR_line_MHz": 0.273}, "O5": {"Vzz_1e21_V_per_m2": -2.4, "asymmetry": 0.99, "isotope": "17O", "quadrupole_coupling_size_MHz": 1.48, "highest_NQR_line_MHz": 0.393}, "O6": {"Vzz_1e21_V_per_m2": 1.56, "asymmetry": 0.35, "isotope": "17O", "quadrupole_coupling_size_MHz": 0.967, "highest_NQR_line_MHz": 0.283}, "O7": {"Vzz_1e21_V_per_m2": -1.29, "asymmetry": 0.71, "isotope": "17O", "quadrupole_coupling_size_MHz": 0.8, "highest_NQR_line_MHz": 0.222}}}, "ground_state": {"method": "r²SCAN+U", "program": "dft", "energy_above_hull_meV_per_atom": 1, "magnetic_order": "antiferromagnetic"}, "notes_on_the_results": {"notes": ["By Löwdin's projections, V1's d orbitals hold 3.26 electrons, and dxy + dx²−y² − (dxz + dyz)/2 − dz² is +0.34, with z along the axis of Vzz; V2's d orbitals hold 3.29 electrons, and dxy + dx²−y² − (dxz + dyz)/2 − dz² is +0.32, with z along the axis of Vzz; V3's d orbitals hold 3.25 electrons, and dxy + dx²−y² − (dxz + dyz)/2 − dz² is +0.39, with z along the axis of Vzz. These counts move charge from anions to cations, so they compare only between sites with like neighbours, and to about 0.03 electron. A positive imbalance makes Vzz more positive, but uneven p orbitals, which aren't counted, often outweigh it.", "Where the asymmetry is near 1, Vzz's sign and axis say little.", "The remaining notes are on the crystal's structure and ground state.", "The electrons with a U may settle in several states, and this is the lowest that a search found in this cell."]}, "run_times": {"this_property": ["r²SCAN+U single point with electric field gradients (76 atoms, 48 k-points, spin-polarised): 2.5 min on 16 vCPUs (AMD EPYC).", "r²SCAN+U single point (76 atoms, 48 k-points, spin-polarised): 3.4 min on 16 vCPUs (AMD EPYC).", "Together these used 95 vCPU-minutes."]}}